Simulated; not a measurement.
{"formula": "Y4RuCu3", "space_group": "P4/mmm", "property": "pair of antisites", "of": {"defect": "Cu and Ru on each other's sites", "charge": 0}, "method": {"name": "r²SCAN supercell, relaxed in a fixed cell", "program": "dft", "known_error": "It wasn't checked against measurement; in our tests larger cells changed it by up to 0.52 eV, and may change it by more where the two atoms aren't neighbours or leave their sites."}, "notes": ["Two nearby atoms of unlike elements, from among Cu, Ru and Y, were exchanged in a supercell of 64 atoms that repeats every 9.7 Å, and all atoms were relaxed in the fixed cell.", "An element's sites are numbered in the order in which the structure lists them."], "structure": {"cell": {"a": 3.439, "c": 13.861}, "sites": [["Y", "2g", 0, 0, 0.1194], ["Y", "2g", 0, 0, 0.3739], ["Ru", "1c", 0.5, 0.5, 0], ["Cu", "1d", 0.5, 0.5, 0.5], ["Cu", "2h", 0.5, 0.5, 0.2495]], "relaxed_in": "r²SCAN", "starting_structure": "a calculated one from the Alexandria database"}, "values": {"energy_to_exchange_two_nearby_atoms_eV": 0.03}, "ground_state": {"method": "r²SCAN", "program": "dft", "energy_above_hull_meV_per_atom": 13, "magnetic_order": "none"}, "notes_on_the_results": {"notes": ["The cheapest pair that stays exchanged is Cu1–Ru (6.93 Å), whose exchange takes 0.03 eV.", "The mean distance to the atoms that were nearest to each site goes from 2.99 to 2.95 Å with Ru on Cu1's site (8 Y) and from 2.94 to 2.98 Å with Cu on Ru's site (8 Y).", "A learned potential (PET-OMat) gave DFT its first guesses, and found no other low minimum by pushing the atoms around this pair, leaving aside any in which it goes back. Also relaxed: Cu1–Ru (7.74 Å), 0.05 eV higher; Cu2–Ru (3.46 Å), 0.08 eV higher; Cu2–Y2 (5.76 Å), 2.77 eV higher; Cu2–Y2 (5.70 Å), 2.92 eV higher. Cu2–Y2 (2.98 Å) doesn't count, since on relaxing one of the two atoms goes back to its own site. Further pairs were relaxed only with that potential, which puts Cu1–Y2 (2.99 Å), Cu2–Y1 (3.03 Å), Ru–Y2 (5.73 Å) and 2 more higher, though it can misrank them."]}, "run_times": {"this_property": ["The learned potential PET-OMat, relaxations of a supercell with an antisite pair, 2 runs (64 atoms): 42 s (9 defect positions) and 55 s (2 defect positions) on 16 vCPUs (Intel Xeon).", "r²SCAN relaxation in a fixed cell, 8 runs (64 atoms, 18 k-points): from 17 s (3 steps) to 9.2 min (14 steps) on 16 vCPUs, summing to 21 min.", "r²SCAN single point, 17 runs (64 atoms): from 31 s (18 k-points, spin-polarised) to 8.4 min (108 k-points) on 16 vCPUs, summing to 50 min.", "r²SCAN single point, 2 runs (8 atoms): 10 s (144 k-points) and 23 s (864 k-points) on 4 vCPUs (Intel Xeon).", "Together these used 19 vCPU-hours.", "Its runs, timed or not, include those on the perfect crystal."]}}